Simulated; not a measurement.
{"formula": "AlN", "space_group": "F-43m", "property": "lattice thermal conductivity", "of": {"temperature_K": 300}, "method": {"name": "the phonons' Boltzmann equation with three-phonon, four-phonon and isotope scattering, and wave-like tunnelling between branches, on forces from r²SCAN", "program": "The DFT code, phono3py 4.13 and FourPhonon 1.3, with our own scripts for the force constants", "known_error": "In our test of r²SCAN near 300 K on 44 crystals that are bonded in three dimensions, it lay typically 13% above single crystals' measured values and 50% above polycrystals', and one in ten was off by a factor of 2."}, "notes": ["The conductivity is a mean over directions, for the perfect lattice as it is at 0 K, whether or not that survives to this temperature.", "The force constants were fitted to the forces in 76 randomly displaced supercells, with Born charges found by perturbation theory with r²SCAN.", "The strongest bonds set the cubic forces' share, which says little of a loosely held atom.", "The carriers' medians are weighted by the heat that each mode carries, and that of the free path needn't be the product of the other two. These medians follow whichever modes still carry the heat, so more scattering can raise them.", "Branches are counted from the lowest at each wavevector.", "The phonons' mesh has 9,261 wavevectors, and a listed mode's share of the heat is that of all its equivalent wavevectors together. The modes nearest Γ also stand for the longer waves that the mesh misses, so their shares, and those of the lowest frequencies, depend on the mesh.", "Tunnelling between branches is in the conductivity, and is left out of the shares of the heat and of the medians. Tunnelling isn't calculated again for any figure in grains, with one isotope or without four-phonon scattering.", "The grains' walls are taken to scatter every phonon.", "Wavevectors q are in the reciprocal axes of the conventional cell.", "The remaining notes are on the crystal's structure and ground state.", "The gap in r²SCAN is typically 20 to 30% too narrow, by our tests."], "caution": "The crystal's structure or ground state is in some doubt; see the notes after the results.", "values": {"conductivity_W_per_m_K": 310, "isotopically_pure_conductivity_W_per_m_K": 310, "conductivity_in_100_nm_grains_W_per_m_K": 120, "lattice_thermal_diffusivity_mm2_per_s": 130, "isochoric_heat_capacity_MJ_per_m3_K": 2.38, "heat_carriers": {"median_free_path_nm": 170, "median_speed_km_per_s": 6.4, "median_lifetime_ps": 24, "percent_of_heat_capacity_that_carries_half_the_heat": 8.3}, "frequency_below_which_heat_is_carried_cm-1": {"50%": 233, "90%": 402}, "percent_of_heat_by_frequency_cm-1": {"0 to 50": 3, "50 to 100": 12, "100 to 150": 12, "150 to 200": 13, "200 to 250": 16, "250 to 300": 18, "300 to 350": 9, "350 to 400": 7, "400 to 450": 4, "450 to 500": 3, "over 500": 4}, "percent_of_heat_by_branch": {"1": 35, "2": 36, "3": 28, "4": 0, "5": 0, "6": 1}, "modes_that_carry_the_most_heat": [{"branch": 3, "at": "q = (2/21, 0, 0)", "equivalent_wavevectors": 6, "frequency_cm-1": 72, "speed_km_per_s": 9.8, "lifetime_ps": 380, "percent_of_heat": 2.6}, {"branch": 3, "at": "q = (1/21, 1/21, 1/21)", "equivalent_wavevectors": 8, "frequency_cm-1": 77, "speed_km_per_s": 12, "lifetime_ps": 140, "percent_of_heat": 2.0}, {"branch": 3, "at": "q = (2/21, 2/21, 0)", "equivalent_wavevectors": 12, "frequency_cm-1": 116, "speed_km_per_s": 11, "lifetime_ps": 140, "percent_of_heat": 1.9}, {"branch": 3, "at": "q = (1/7, 1/21, 1/21)", "equivalent_wavevectors": 24, "frequency_cm-1": 133, "speed_km_per_s": 11, "lifetime_ps": 64, "percent_of_heat": 1.7}, {"branch": 1, "at": "q = (1/21, 1/21, 1/21)", "equivalent_wavevectors": 8, "frequency_cm-1": 37, "speed_km_per_s": 5.8, "lifetime_ps": 400, "percent_of_heat": 1.4}, {"branch": 2, "at": "q = (1/21, 1/21, 1/21)", "equivalent_wavevectors": 8, "frequency_cm-1": 37, "speed_km_per_s": 5.8, "lifetime_ps": 400, "percent_of_heat": 1.4}, {"branch": 1, "at": "q = (1/7, 1/21, 1/21)", "equivalent_wavevectors": 24, "frequency_cm-1": 75, "speed_km_per_s": 7.0, "lifetime_ps": 120, "percent_of_heat": 1.3}, {"branch": 2, "at": "q = (1/7, 1/21, 1/21)", "equivalent_wavevectors": 24, "frequency_cm-1": 84, "speed_km_per_s": 7.1, "lifetime_ps": 120, "percent_of_heat": 1.3}], "heat_capacity_weighted_anharmonic_linewidth_percent_of_frequency": 0.17, "cubic_forces_at_classical_thermal_displacements_percent_of_harmonic": 12, "four_phonon_percent_of_heat_carrying_phonons_scattering": 2, "tunnelling_percent_of_conductivity": 1}, "measured": ["Measured on AlN (P63mc): thermal conductivity 285 W/(m K) (300 K).", "Measured on AlN (phase not stated): thermal conductivity 181 W/(m K) (ceramic, sintered with 8% YF3, yttrium aluminate second phase).", "Measured on AlN (P63mc): thermal conductivity 260 W/(m K) (ceramic, >99.8% purity)."], "structure": {"cell": {"a": 4.37}, "sites": [["Al", "4a", 0, 0, 0], ["N", "4c", 0.25, 0.25, 0.25]], "relaxed_in": "r²SCAN", "starting_structure": "a calculated one from the Materials Cloud three-dimensional crystals database, as copied in the data set Massive Atomic Diversity"}, "ground_state": {"method": "r²SCAN", "program": "dft", "energy_above_hull_meV_per_atom": 24, "magnetic_order": "none"}, "notes_on_the_results": {"notes": ["The conductivity would be 3% higher without four-phonon scattering, and 12% lower in the relaxation-time approximation.", "Our own correction for the longest sound waves, which phono3py's mesh samples poorly, gives 5% of the conductivity.", "A separate calculation of its harmonic spectrum, by frozen waves, found no imaginary mode at its own wavevectors.", "The remaining notes are on the crystal's structure and ground state.", "The crystal lies 24 meV per atom above another structure of this formula, a measured one (COD 9008860) in space group P6_3mc."]}, "run_times": {"this_property": ["Drawing of randomly displaced supercells: 1 s on 4 vCPUs (Intel Xeon).", "r²SCAN single point, 78 runs: from 3 s (20 atoms, 12 k-points) to 9 s (32 atoms, 12 k-points) on 4 vCPUs (AMD EPYC), summing to 6.7 min.", "r²SCAN single point, 2 runs (30 atoms, 32 k-points): 6 s each on 16 vCPUs (AMD EPYC).", "r²SCAN DFPT permittivity and Born charges with their ground state (2 atoms, 432 k-points, 432-point k-mesh for the density and further k-points of its own for the field's response): 3 s on 4 vCPUs (AMD EPYC).", "phono3py and FourPhonon, phonon Boltzmann transport with three-phonon scattering and randomly sampled four-phonon processes, after a fit of force constants to given forces (2 atoms, 9,261 three-phonon q-points): 1.8 min on 16 vCPUs (AMD EPYC).", "Together these used 59 vCPU-minutes."]}}